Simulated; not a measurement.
{"formula": "SrAgSi", "space_group": "P-6m2", "property": "Bader charges", "method": {"name": "r²SCAN, with Bader's analysis of the density", "program": "our DFT code", "known_error": "In our tests on over 100 crystals, our DFT code's and VASP's mean charges of an element differed by 0.01 e in the median, and by about 0.3 e at most, in perchlorates, where our DFT code's match a calculation with all the electrons."}, "notes": ["A Bader charge is not an oxidation state: in a salt it's usually smaller, and in an alloy it also counts how the atoms share the space.", "Our own script averages the atoms' charges, and gives any maximum of the density on a bond between two like atoms of a non-metal or metalloid to those atoms.", "Electrons between the atoms, as in an electride, count as an atom's unless the density has a maximum there."], "values": {"mean_charges_e": {"Sr": 1.42, "Ag": -0.73, "Si": -0.69}, "mean_basin_volumes_Å3": {"Sr": 19.9, "Ag": 27.4, "Si": 28.0}}, "structure": {"cell": {"a": 4.376, "c": 4.541}, "sites": [["Sr", "1a", 0, 0, 0], ["Ag", "1d", "1/3", "2/3", 0.5], ["Si", "1f", "2/3", "1/3", 0.5]], "relaxed_in": "r²SCAN", "starting_structure": "a calculated one from the Alexandria database"}, "ground_state": {"method": "r²SCAN", "program": "our DFT code", "energy_above_hull_meV_per_atom": 97, "magnetic_order": "none"}, "run_times": {"this_property": ["Our DFT code, r²SCAN single point with Bader charges (3 atoms, 15×15×15 k-mesh): 22 s on 4 vCPUs (Intel Xeon)."]}}